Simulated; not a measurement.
{"formula": "SrGa2Sb2O7", "space_group": "R32", "property": "band gap under pressure", "method": {"name": "r²SCAN, from cells of slightly less and more volume with the shape and atoms relaxed, at 0 K", "program": "dft", "known_error": "In our tests of r²SCAN on nine mostly stiff crystals without moments, the gap's dE/d ln V was on average 1.0 eV from the measured one and its dE/dP 7 meV per GPa, though a soft crystal's error per GPa can be many times that."}, "notes": ["The slopes leave out spin–orbit coupling, which can change them.", "The remaining notes are on the crystal's structure and ground state.", "The gap in r²SCAN is typically 20 to 30% too narrow, by our tests."], "structure": {"cell": {"a": 5.422, "c": 23.914}, "sites": [["Sr", "3a", 0, 0, 0], ["Ga", "6c", 0, 0, 0.4249], ["Sb", "6c", 0, 0, 0.2232], ["O", "3b", 0, 0, 0.5], ["O", "18f", 0.0102, 0.6267, 0.9343]], "relaxed_in": "r²SCAN", "starting_structure": "a calculated one, made by putting other elements into a structure from the Materials Project or the Crystallography Open Database and relaxing it with the learned potential PET-OMat"}, "values": {"gap_slope_with_pressure_meV_per_GPa": -39.9, "gap_slope_with_log_volume_eV": 2.31, "least_direct_gap_slope_with_log_volume_eV": 1.28, "hydrostatic_bulk_modulus_GPa": 57.9}, "ground_state": {"method": "r²SCAN", "program": "dft", "energy_above_hull_meV_per_atom": 32, "band_gap_eV": 3.63, "band_gap_with_spin_orbit_eV": 3.61, "magnetic_order": "none"}, "notes_on_the_results": {"notes": ["With 2% less and more volume (steps of 0.02 in ln V), and the shape and atoms relaxed, the pressure changes by +1.20 and −1.12 GPa, which is a bulk modulus of 57.9 GPa. Each 1% of volume changes a by 0.24% and c by 0.51%.", "The r²SCAN gap changes by −49 meV when squeezed and by +44 meV when stretched, so dE/d ln V is 2.31 eV and dE/dP is −39.9 meV per GPa.", "The least direct gap changes by −28 meV when squeezed and by +23 meV when stretched, so its dE/d ln V is 1.28 eV and its dE/dP is −22.1 meV per GPa."]}, "run_times": {"this_property": ["r²SCAN relaxation in a fixed cell, 5 runs (12 atoms, 196 k-points): from 11 s (2 steps) to 21 s (5 steps) on 16 vCPUs (Intel Xeon), summing to 75 s.", "r²SCAN single point with band energies, 3 runs (12 atoms, 49 k-points, bands at 29 k-points): 19 to 20 s each on 4 vCPUs (Intel Xeon), summing to 58 s.", "Together these used 24 vCPU-minutes."]}}